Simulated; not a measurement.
{"formula": "CaGeSiO5", "space_group": "C2/c", "property": "point defect", "of": {"defect": "Si on Ge's site"}, "method": {"name": "r²SCAN supercell at one k-point, searched from several starting structures in PBEsol, relaxed in VASP, given its energies by single points in our DFT code, corrected for its size, and set against HSE06's band edges", "program": "VASP 6.6.1 for the supercells' structures, with our DFT code for their energies, our DFT code for the band edges and the permittivity, and pydefect 0.10.1 for the correction", "known_error": "This sort of defect wasn't checked systematically, but donors' levels deeper than 0.1 eV were 0.4 eV from measured ones on average, and anion vacancies' 0.6 eV, and localised holes were up to 0.8 eV too deep; formation energies were 0.5 eV off for Schottky and Frenkel pairs, nearly all in halides, and a like calculation of neutral oxygen vacancies was 0.8 eV off. All those tests but the oxygen vacancies' had VASP's energies for the supercells, and not our DFT code's. The cells weren't relaxed again in our DFT code, which would usually change the energies only slightly. A capture's relaxation and emission peak are more sensitive to that."}, "notes": ["Charges from +2 to −2 were calculated, in a supercell of 80 atoms whose images lie 9.6 Å apart. There, at one mean-value k-point, away from Γ, VASP relaxed 17 defect structures with PBEsol, and then, with r²SCAN, the best at each charge that the defect held. A relaxation stops, often at its first step in the second functional, once it is predicted to gain under 4 meV more in the first or 8 meV in the second, and that gain is counted. One that runs out of steps may have up to 50 meV left. The size correction (after Kumagai and Oba) uses a static permittivity of 9.5 to 11.9 by axis.", "An electron that might trap itself beside it wasn't sought. Only the nearest neighbours are listed, so longer bonds may be left out. HSE06 often makes so wide a gap too narrow, by a few tenths of an eV or, in the widest, by over 2 eV, so levels may lie further from one edge or both than is given, and one just inside the true gap may be missed. The edges' error also passes into the formation energies of charged states, and of those with a shallow or localised carrier.", "The remaining notes are on the crystal's structure and ground state.", "The gap in r²SCAN is typically 20 to 30% too narrow, by our tests."], "caution": "Some of these results are doubtful; see the notes after them.", "structure": {"cell": {"a": 6.483, "b": 8.606, "c": 6.767, "beta": 113.52}, "sites": [["Ca", "4e", 0, 0.3326, 0.25], ["Ge", "4a", 0, 0, 0], ["Si", "4e", 0, 0.6843, 0.25], ["O", "4e", 0, 0.0714, 0.25], ["O", "8f", 0.1014, 0.2063, 0.6121], ["O", "8f", 0.1887, 0.433, 0.9148]], "relaxed_in": "r²SCAN", "starting_structure": "a calculated one from the Open Quantum Materials Database"}, "values": {"host_band_gap_eV": 5.72, "stable_charges": [1, 0], "transition_levels": [{"charges": "+1/0", "above_valence_band_eV": 1.24, "below_conduction_band_eV": 4.48, "kind": "hole localised at the defect"}], "formation_energy_with_fermi_level_at_valence_band_top_eV": {"+1": -0.65, "0": 0.59}, "formation_energy_with_fermi_level_in_mid_gap_eV": 0.59, "growth_for_these_energies": {"favours_the_defect": "most", "chemical_potentials_from_elements_at_0_K_eV": {"Si": -3.51, "Ge": 0.0}, "in_equilibrium_with": ["solid SiO₂ from the Materials Project", "solid CaSiO₃ from the Materials Project"]}, "opposite_growth": {"chemical_potentials_from_elements_at_0_K_eV": {"Si": -3.65, "Ge": 0.0}, "in_equilibrium_with": ["solid CaGe₂O₅ from the Materials Project"], "adds_to_formation_energy_eV": 0.14}, "unpaired_electrons": {"+1": 1, "0": 0}, "capture_of_a_carrier": {"charge_before": 1, "captures": "electron", "zero_phonon_line_eV": 4.48, "relaxation_energy_eV": 1.36, "mean_phonon_energy_meV": 73, "huang_rhys_factor": 18.5, "classical_barrier_to_nonradiative_capture_eV": 1.79, "emission_peak_if_radiative_eV": 3.12, "emission_width_at_300_K_eV": 0.79}}, "ground_state": {"method": "r²SCAN", "program": "our DFT code", "energy_above_hull_meV_per_atom": 0, "magnetic_order": "none"}, "notes_on_the_results": {"notes": ["Aligned by the mean electrostatic potential, HSE06's valence-band top lies 0.87 eV below r²SCAN's, and its conduction-band bottom 0.32 eV above r²SCAN's, whose gap is 4.53 eV with the supercell's settings. Unless it is said below, a deep level stays put while those edges move, so its depth changes by that edge's shift.", "The formation energies and levels are from single points in our DFT code with r²SCAN, at the same k-point, on the structures that VASP relaxed: the perfect cell's and the defect's at charges of +2, +1 and 0, and also as the trapped hole distorts it. The elements' energies are our DFT code's too, as the chemical potentials are. The structures, the spins, the orbitals that decide which states count and the relaxation that follows a capture are VASP's. So are r²SCAN's own gap and band edges above, and the energy by which the perfect crystal traps a carrier, which therefore compares only roughly with the energies here.", "At the level (+1/0) the hole is localised on a single O (one with 1 Ca, 1 Ge and 1 Si neighbours). Its energy is taken from the orbital that it empties, in the distorted cell with that orbital filled, since r²SCAN would spread it out, and moves with the valence-band top from r²SCAN to HSE06.", "At a charge of 0, it has 6 O at 1.71 to 1.86 Å, where Ge had 6 O at 1.80 to 1.95 Å. At a charge of +1 the defect has the localised hole. 74% of its orbital is on one O, with 12% on another O nearby. The first O's bond to Si, of 1.71 Å, lengthens by 0.09 Å, its bond to Ge, of 1.82 Å, lengthens by 0.11 Å, and its bond to Ca, of 2.27 Å, lengthens by 0.10 Å. Farther out, two O at 2.52 to 2.70 Å move most, by 0.17 Å inwards.", "At a charge of +1 the defect can capture an electron from the conduction-band bottom, which frees 4.48 eV. The atoms then move, by 2.1 amu^½ Å in mass-weighted distance, and give 1.36 eV to phonons, so the emission peaks at 3.12 eV. Of that relaxation, 0.42 eV is the correction for the cell's size, mostly for the ions' polarisation beyond it. The motion and its forces are only those within the cell. By the forces that set off that motion, the phonons' mean energy is 73 meV, and so the Huang–Rhys factor is 19. That makes the band 0.74 eV wide at half its height in the cold, and 0.79 eV at 300 K. The two states' parabolas cross 1.8 eV up, which is the classical barrier to capture without light. Any error in HSE06's gap passes into these energies. Stiff modes rule the phonons' mean energy, so the Huang–Rhys factor is a lower bound. The electron is taken from its band's edge, though by this method it first traps itself in this crystal, by 0.30 eV, which would lower the zero-phonon line by as much. In our tests in GaN, this method's emission peaks were 0.15 to 0.9 eV too low.", "By this method a hole also traps itself in the perfect crystal, by 0.95 eV, so no more than the rest of its depth binds it to the defect.", "With the Fermi level at the valence-band top, the formation energy is 0.70 eV at a charge of +2. By these runs that charge is never stable, and in a larger cell the defect may not keep it.", "O₂ is taken as no richer than at 1000 K and 1 bar, and all else is at 0 K. With the Fermi level less than 0.65 eV above the valence-band top its energy is below zero, so it would form until it had pushed the Fermi level back."]}, "run_times": {"this_property": ["Our DFT code, r²SCAN single point (16 atoms, 63 k-points): 8 s on 4 vCPUs (AMD EPYC).", "Our DFT code, HSE06 single point with band energies (16 atoms, 30 k-points, bands at 1 k-point): 46 s on 16 vCPUs (AMD EPYC).", "Our DFT code, r²SCAN single point with band energies (16 atoms, 135 k-points, bands at 4 k-points): 15 s on 4 vCPUs (AMD EPYC).", "Our DFT code, r²SCAN DFPT Γ-point phonons, permittivity and Born charges with their ground state (16 atoms, 63 k-points, further k-points of its own for the field's response): 18 s on 16 vCPUs (AMD EPYC).", "pydefect, finite-size charge corrections, 20 runs: 2 to 3 s each on 4 vCPUs, summing to 50 s.", "Our DFT code, r²SCAN single point, 5 runs (80 atoms, 1 k-point): from 12 s to 37 s (spin-polarised, charged cell) on 4 vCPUs (Intel Xeon), summing to 98 s.", "Our DFT code, r²SCAN single point with band energies (16 atoms, 135 k-points, bands at 15 k-points): 13 s on 4 vCPUs (Intel Xeon).", "Its runs, timed or not, include those on the perfect crystal, and any on an element, but not those behind its hull of competing phases."]}}